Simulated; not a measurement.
{"formula": "VPt", "space_group": "Pmma", "property": "relaxed structure and formation energy", "method": {"name": "r²SCAN", "program": "dft", "known_error": "On magnetic metals in our tests, it missed measured formation enthalpies by 0.08 eV per atom and volumes by 2% on average."}, "notes": ["A learned potential took the relaxation's first steps, and DFT finished it. No distortion of lower symmetry was looked for, except any that an order of spins or orbitals brings, so the crystal may be unstable against one.", "The values with spin–orbit coupling rest on a further run, with no atom moved and the spins started along c. All the others leave it out.", "The hull is built from a list of measured and predicted phases of these elements, in the same method. Most of those were relaxed by a learned potential and then loosely by DFT, which in a few left the potential's cell as it was.", "In our tests the cohesive energies of 22 transition metals missed by 0.4 eV per atom on average, and a compound carries its elements' errors in proportion.", "The states at the Fermi level are averaged over about 0.1 eV.", "The formation energy is relative to bcc V and fcc Pt.", "r²SCAN can give a metal moments that are too large, or that the real one lacks, and can choose the wrong order."], "structure": {"cell": {"a": 4.455, "b": 2.699, "c": 4.77}, "sites": [["V", "2e", 0.25, 0, 0.1724], ["Pt", "2f", 0.25, 0.5, 0.6766]], "relaxed_in": "r²SCAN", "before_relaxation": {"source": "a calculated one from the Materials Project", "space_group": "Pmma", "cell": {"a": 4.393, "b": 2.682, "c": 4.772}, "sites": [["V", "2e", 0.25, 0, 0.1705], ["Pt", "2f", 0.25, 0.5, 0.6805]]}}, "values": {"formation_energy_eV_per_atom": -0.678, "energy_above_hull_meV_per_atom": 0, "cohesive_energy_eV_per_atom": 5.85, "band_gap_eV": 0.0, "states_at_fermi_level_per_eV_per_atom": 0.48, "unenhanced_sommerfeld_coefficient_mJ_per_K2_per_mol_of_atoms": 1.13, "density_g_per_cm3": 14.25, "volume_Å3_per_atom": 14.34, "magnetic_order": "antiferromagnetic", "kind_of_order_is_decided_in_this_method": true, "net_moment_μB_per_formula_unit": 0.0, "formation_energy_with_spin_orbit_eV_per_atom": -0.674, "band_gap_with_spin_orbit_eV": 0.0, "states_at_fermi_level_with_spin_orbit_per_eV_per_atom": 0.47, "dimensions_of_bonding": 3, "is_polar": false, "nearest_neighbours_Å": {"Pt–Pt": 2.7, "V–V": 2.7}, "neighbours": {"V": "4 V (2 at 2.70 and 2 at 2.77 Å) and 8 Pt (4 at 2.70, 2 at 2.72 and 2 at 2.76 Å) [anticuboctahedron]", "Pt": "4 Pt (2 at 2.70 and 2 at 2.79 Å) and 8 V (4 at 2.70, 2 at 2.72 and 2 at 2.76 Å) [anticuboctahedron]"}, "lowest_mixture_of_other_formulas": [{"formula": "VPt2", "space_group": "Immm", "share_of_atoms": 0.6, "formation_energy_eV_per_atom": -0.615, "structure_is_from": "the Materials Project"}, {"formula": "V3Pt", "space_group": "Pm-3n", "share_of_atoms": 0.4, "formation_energy_eV_per_atom": -0.492, "structure_is_from": "the Materials Project"}], "energy_above_that_mixture_meV_per_atom": -113}, "measured": ["Measured on VPt (P4/mmm): volume 14.08 Å³/atom (diffraction)."], "notes_on_the_results": {"notes": ["Another structure of this formula, a measured one (COD 1538690) in space group P4/mmm, lies 41 meV per atom above the crystal.", "The relaxed crystal is itself among the listed phases, one from the Materials Project, and the Materials Project or the COD lists a sample in its space group."]}, "run_times": {"relaxation_and_ground_state": ["r²SCAN single point, 14 runs: from 7 s (4 atoms, 792 k-points, light settings) to 2.1 min (8 atoms, 420 k-points, spin-polarised, light settings) on 4 vCPUs (Intel Xeon), summing to 8.0 min.", "r²SCAN single point, 5 runs (8 atoms, spin-polarised): from 12 s to 35 s (both of those: 396 k-points, light settings) on 16 vCPUs, summing to 1.7 min.", "r²SCAN relaxation, 6 runs (spin-polarised): from 28 s (8 atoms, 336 k-points, 5 steps) to 3.2 min (4 atoms, 3,600 k-points, 7 steps) on 16 vCPUs, summing to 8.6 min.", "r²SCAN single point with band energies (8 atoms, 768 k-points, bands at 311 k-points, spin-polarised): 33 s on 16 vCPUs (Intel Xeon).", "r²SCAN single point with density of states (8 atoms, 189 k-points, 1,512-point k-mesh for the density of states, spin-polarised): 13 s on 16 vCPUs (Intel Xeon).", "r²SCAN+SOC single point with density of states (8 atoms, 189 k-points, 1,512-point k-mesh for the density of states): 2.3 min on 16 vCPUs (Intel Xeon).", "Together these used 4.1 vCPU-hours."]}}